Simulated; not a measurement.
{"material": "amorphous GeO₂", "defect": "C in place of Ge", "method": "These results are calculated by density functional theory, in the hybrid HSE06 unless a key names another functional. The film is modelled by 6 periodic cells, with no surface, which were chosen from 11 for a low energy and a wide gap. First the learned potential PET-MAD-S 1.6 quenched them from the melt at about 60 K/ps, with springs to keep hot anions from pairing. r²SCAN then aged each by keeping whichever of over 100 local disturbances lowered it, and r²SCAN+rVV10 relaxed it to zero stress. Plain r²SCAN then relaxed its atoms once more. Each site is a random Ge atom of a cell. The film only relaxes about the defect, and isn't melted or annealed with it, so an impurity that was there during growth may be bonded otherwise. Our plane-wave PAW DFT code relaxed each charge at fixed volume and spin, first in r²SCAN (500 eV) from distorted starts and from the neighbouring charges' structures, and then in HSE06 (450 eV) from the best of those, at the k-point (¼, ¼, ¼), with Γ too for the band edges. Spin–orbit coupling and zero-point motion are left out. Charged cells have Kumagai and Oba's correction, and vertical levels that of Gake et al., both in our own code, with the film's dielectric constants from perturbation theory in r²SCAN, at Γ in one to three of its cells.", "known_error": "In our tests, mostly on vacancies, H and main-group guests in oxides and nitrides, a site's thermodynamic level in HSE06 moved by 0.05 eV in VASP at the same structures (root mean square), by 0.2 in a cell four times as large, and by 0.2 with 60% more starts, which moved a mean of six sites by 0.1. Most hardly moved, and a few by 1 eV or more. Those starts moved HSE06's vertical levels by 0.4 eV, and formation energies in both HSE06 and r²SCAN by 0.2, apart from two sites in Si₃N₄. Where we compared them, HSE06's gaps of such cells lay from about 1.5 eV under measured ones (SiO₂ and AlN) to about 1 over (Nb₂O₅), so whether a level near an edge is in a real film's gap isn't settled.", "check_against_measurements": "In HSE06, eleven vertical levels in amorphous oxides were 0.9 eV from measured absorption, photoemission and detrapping energies (root mean square), which misses our bar of 0.6, though an absorption also has the attraction that these leave out. The error in a change was 1.2 eV, against 2.1 for predicting none. HSE06's thermodynamic levels in two silicate glasses failed against redox potentials in melts: under 80% of pairs were in order, and changes were worse than predicting none. A melt compensates each charge and these cells don't, and the errors follow the defect's charge, by about 1 eV for each unit.", "definitions": "A level is the Fermi level at which two relaxed charges are equal in energy, whatever barrier lies between them. A vertical level keeps the atoms of its first charge, and has no attraction between electron and hole. Each method's edges are its own highest filled and lowest empty levels of the same cell with nothing added. They can be tail states, and they and the film's own traps can lie on the miscoordinated atoms that a fast quench leaves. U is the level at which a charge gains an electron less that at which it loses one. It is given only at sites where every carrier is on or beside the defect, and the spin on the C changes in both steps with no bond between anions made or broken, so its mean needn't be the difference of the mean levels. A carrier counts as spread if under about half of it lies in a sphere of 15 atoms' volume. So small a cell can't hold a shallow, hydrogen-like state. A state with no unpaired electron is spin-restricted. Each method has its own state of each charge, which is the lowest that it found, except that one with a spread carrier has to be 0.7 eV lower to count, and one with a carrier trapped elsewhere 0.5 eV. Charges that weren't tried can be lower, as the film itself can trap further carriers. A bond is any contact within 0.45 Å of the covalent radii's sum that no third atom bridges at over 80°. Formation energies have the Fermi level at the method's own valence edge, and exchange atoms with graphite and Ge. They leave out what the glass itself gained, where undoing the defect shows a gain. If the C held all the change, its formal valence would be the charge plus 4. An atom's spin or share is that in its Voronoi cell.", "charges_tried": ["+1", "0", "−1", "−2"], "site": "1 of 6", "place_angstrom": [-0.17, 1.21, 6.78], "bonds_of_the_Ge_that_was_there_in_r2scan": "O at 1.73, O at 1.74, O at 1.76, O at 1.76 Å", "the_host_cells_atoms_by_number_of_bonds_in_r2scan": {"Ge": {"4": 36}, "O": {"2": 72}}, "structure_before_relaxing_made_from_the_r2scan_host": {"lattice_angstrom": [[11.444, -0.068, -0.373], [-0.068, 12.42, 0.459], [-0.373, 0.459, 12.699]], "positions_angstrom": {"Ge1": [3.76, 1.46, 8.54], "Ge2": [0.64, 10.19, 10.14], "Ge3": [9.76, 11.11, 5.65], "Ge4": [7.08, 12.01, 9.67], "Ge5": [5.91, 4.74, 8.58], "Ge6": [6.96, 0.12, 1.42], "Ge7": [3.32, 8.8, 7.38], "Ge8": [0.88, 7.41, 3.14], "Ge9": [10.49, 8.45, 7.55], "Ge10": [5.76, 1.45, 11.22], "Ge11": [6.03, 5.96, 5.7], "Ge12": [4.54, 4.21, 11.34], "Ge13": [0.27, 11.69, 3.42], "Ge14": [8.16, 3.76, 5.12], "Ge15": [1.44, 3.83, 12.11], "Ge16": [4.86, 7.42, 12.42], "Ge17": [2.68, 9.98, 2.54], "Ge18": [5.54, 9.24, 9.69], "Ge19": [11.09, 4.19, 6.23], "Ge20": [9.24, 10.26, 10.93], "Ge21": [9.39, 7.96, 2.38], "Ge22": [6.57, 2.08, 7.36], "Ge23": [7.41, 10.18, 3.67], "Ge24": [11.04, 1.77, 0.88], "Ge25": [1.26, 6.89, 6.11], "Ge26": [7.54, 7.35, 8.1], "Ge27": [8.21, 2.91, 2.11], "Ge28": [0.89, 6.27, 0.23], "Ge29": [9.81, 11.58, 0.73], "Ge30": [2.2, 9.34, 12.5], "Ge31": [4.9, 8.51, 4.62], "Ge32": [7.41, 5.89, 1.35], "Ge33": [0.74, 2.91, 9.08], "Ge34": [9.13, 7.42, 12.09], "Ge35": [1.94, 11.64, 7.79], "O36": [2.0, 11.35, 3.38], "O37": [0.73, 11.54, 9.04], "O38": [10.75, 7.72, 3.42], "O39": [8.85, 8.56, 10.79], "O40": [8.56, 11.0, 12.35], "O41": [9.99, 7.98, 0.74], "O42": [-0.13, 2.69, 5.87], "O43": [2.2, 10.05, 10.9], "O44": [10.34, 1.03, 12.32], "O45": [4.0, 8.82, 8.98], "O46": [7.2, 0.84, 10.44], "O47": [-0.19, 7.68, 6.62], "O48": [9.27, 7.39, 8.2], "O49": [3.12, 3.36, 11.92], "O50": [4.82, 2.18, 7.36], "O51": [8.93, 3.19, 3.67], "O52": [0.53, 3.16, 10.78], "O53": [8.59, 9.48, 2.59], "O54": [8.43, 6.52, 2.62], "O55": [9.79, 12.65, 6.44], "O56": [5.65, 8.4, 11.22], "O57": [6.99, 0.42, 7.7], "O58": [0.75, 5.27, 5.72], "O59": [0.22, 4.37, 8.26], "O60": [11.0, 10.74, 1.7], "O61": [6.97, 1.68, 2.2], "O62": [11.59, 8.7, 8.89], "O63": [5.23, 5.09, 7.0], "O64": [6.9, 4.88, 4.66], "O65": [10.4, 6.26, 11.86], "O66": [4.81, 5.71, 12.12], "O67": [1.22, 12.79, 6.71], "O68": [9.61, 2.77, 1.06], "O69": [6.83, 8.86, 8.59], "O70": [6.88, 6.09, 9.13], "O71": [2.57, 7.23, 7.22], "O72": [4.83, 6.77, 4.71], "O73": [4.55, 9.16, 6.2], "O74": [8.69, -0.15, 1.33], "O75": [0.0, 0.98, 2.76], "O76": [1.9, 7.39, 4.55], "O77": [6.58, 8.83, 4.34], "O78": [4.05, 9.3, 3.34], "O79": [2.1, 10.03, 7.13], "O80": [0.99, 2.8, 0.84], "O81": [7.37, 2.39, 5.86], "O82": [7.71, 6.5, 12.42], "O83": [2.35, 2.47, 8.58], "O84": [0.73, 8.37, 12.38], "O85": [6.99, 3.35, 8.51], "O86": [9.37, 4.56, 6.12], "O87": [4.39, 1.25, 10.16], "O88": [9.79, 9.9, 6.9], "O89": [6.29, 11.24, 2.87], "O90": [8.56, 11.1, 9.56], "O91": [7.15, 7.08, 6.42], "O92": [11.1, 10.93, 4.53], "O93": [5.89, 3.14, 11.66], "O94": [1.48, 8.75, 2.23], "O95": [4.52, 4.48, 9.6], "O96": [3.01, 10.24, 0.84], "O97": [10.94, 10.61, 10.99], "O98": [3.29, 8.02, 12.79], "O99": [8.21, 11.12, 4.89], "O100": [0.92, 6.08, 1.99], "O101": [5.96, 0.07, 0.0], "O102": [3.44, 12.25, 8.41], "O103": [5.73, 10.94, 10.03], "O104": [7.15, 4.21, 1.62], "O105": [1.58, 5.57, 12.19], "O106": [-0.32, 1.65, 8.48], "O107": [6.05, 6.98, 1.27], "C108": [-0.17, 1.21, 6.78]}}, "gap_in_hse06_ev": 5.41, "gap_in_r2scan_ev": 4.13, "levels": [{"charges": "+1/0", "above_valence_edge_in_hse06_ev": 1.64, "below_conduction_edge_in_hse06_ev": 3.77, "above_valence_edge_in_r2scan_ev": 0.7, "notes_on_hse06": ["Here a carrier lies mainly on the film's atoms beyond the defect's first neighbours at charge +1, in a trap that the film has anyway or that the defect made."]}, {"charges": "0/−1", "above_valence_edge_in_hse06_ev": 5.03, "below_conduction_edge_in_hse06_ev": 0.38, "above_valence_edge_in_r2scan_ev": 4.01, "notes_on_hse06": ["Here a carrier lies mainly on the film's atoms beyond the defect's first neighbours at charge −1, in a trap that the film has anyway or that the defect made."]}, {"charges": "−1/−2", "above_valence_edge_in_hse06_ev": 4.55, "below_conduction_edge_in_hse06_ev": 0.86, "above_valence_edge_in_r2scan_ev": 3.63, "notes_on_hse06": ["Here a carrier lies mainly on the film's atoms beyond the defect's first neighbours at charge −1 and −2, in a trap that the film has anyway or that the defect made."]}, {"charges": "0/−2", "above_valence_edge_in_hse06_ev": 4.79, "below_conduction_edge_in_hse06_ev": 0.62, "above_valence_edge_in_r2scan_ev": 3.82, "notes_on_hse06": ["Here a carrier lies mainly on the film's atoms beyond the defect's first neighbours at charge −2, in a trap that the film has anyway or that the defect made."]}], "states_in_hse06": [{"charge": "+1", "unpaired_electrons": 1, "carriers": "some trapped elsewhere in the film", "lowest_of_the_charges_tried_at_fermi_levels": "below 1.64 eV", "formation_energy_in_r2scan_ev": 1.47, "correction_included_in_hse06_ev": 0.23, "bonds_of_the_added_C": "O at 1.28, O at 1.28, O at 1.28 Å", "atoms_with_most_spin": [{"atom": "O62", "spin": 0.95, "from_the_added_atom_angstrom": 5.2, "bonds": "Ge at 1.78 Å"}], "unpaired_electrons_tried_in_either_method": [1], "starts": {"HSE06": 3, "r²SCAN": 14}, "largest_force_ev_per_angstrom": 0.015, "relaxed_positions_of_atoms_that_moved_over_0.15_angstrom": {"Ge1": [3.73, 1.29, 8.55], "Ge2": [0.75, 11.6, 10.74], "Ge3": [9.96, 11.16, 5.53], "Ge5": [5.9, 4.61, 8.37], "Ge7": [3.09, 8.6, 7.58], "Ge8": [0.76, 7.12, 3.57], "Ge11": [6.19, 5.9, 5.59], "Ge12": [4.58, 4.15, 11.15], "Ge13": [0.37, 11.71, 3.25], "Ge14": [8.14, 3.42, 5.04], "Ge15": [1.52, 4.01, 12.14], "Ge16": [4.78, 7.4, 12.12], "Ge17": [2.67, 9.78, 2.86], "Ge19": [10.98, 3.38, 6.72], "Ge21": [9.24, 7.96, 2.64], "Ge22": [6.52, 1.88, 7.17], "Ge23": [7.47, 10.42, 3.97], "Ge25": [1.0, 6.39, 6.6], "Ge28": [0.91, 6.35, 0.46], "Ge31": [5.03, 8.58, 4.87], "Ge32": [7.2, 6.01, 1.37], "Ge33": [0.9, 2.3, 9.61], "Ge34": [9.14, 7.55, 12.33], "Ge35": [1.79, 11.46, 7.85], "O36": [2.08, 11.38, 3.25], "O37": [0.5, 11.53, 9.0], "O38": [10.51, 7.23, 3.56], "O39": [9.09, 8.59, 10.94], "O41": [9.82, 8.13, 1.01], "O42": [0.35, 2.22, 5.98], "O43": [2.09, 10.6, 11.21], "O45": [3.8, 8.87, 9.14], "O46": [7.16, 0.82, 10.27], "O47": [-0.34, 7.48, 6.71], "O48": [9.16, 7.55, 8.33], "O50": [4.77, 1.88, 7.29], "O51": [8.95, 3.0, 3.58], "O52": [0.73, 3.69, 10.62], "O53": [8.78, 9.53, 3.22], "O54": [7.89, 6.87, 2.71], "O55": [10.44, 12.79, 6.3], "O56": [5.78, 8.48, 11.17], "O57": [7.15, 0.31, 7.56], "O58": [0.62, 4.79, 7.2], "O59": [-0.48, 2.48, 8.53], "O61": [6.97, 1.74, 1.96], "O62": [11.44, 8.89, 8.89], "O63": [5.23, 5.1, 6.82], "O64": [7.11, 4.77, 4.66], "O65": [10.38, 6.33, 12.23], "O66": [4.89, 5.79, 11.51], "O67": [1.24, 12.68, 6.6], "O69": [6.62, 8.73, 8.46], "O70": [6.85, 5.93, 9.02], "O71": [2.31, 7.04, 7.57], "O72": [5.19, 6.87, 4.54], "O73": [4.37, 8.75, 6.45], "O76": [1.47, 6.29, 4.93], "O77": [6.57, 9.36, 4.98], "O78": [4.15, 9.42, 3.66], "O79": [1.92, 9.88, 7.18], "O81": [7.12, 2.12, 5.57], "O82": [7.65, 6.7, 12.54], "O83": [2.27, 2.25, 8.52], "O84": [0.68, 8.5, 12.73], "O85": [6.99, 3.25, 8.16], "O86": [9.41, 3.83, 6.19], "O88": [9.9, 9.94, 6.74], "O91": [7.34, 6.95, 6.38], "O92": [11.24, 10.99, 4.41], "O94": [1.41, 8.71, 3.4], "O95": [4.55, 4.14, 9.38], "O96": [3.07, 9.75, 1.18], "O97": [10.85, 10.94, 11.26], "O98": [3.2, 8.07, 12.03], "O99": [8.38, 11.54, 4.98], "O100": [1.09, 6.13, 2.19], "O101": [6.07, -0.05, -0.07], "O102": [3.27, 12.08, 8.47], "O103": [5.69, 10.95, 9.83], "O105": [1.64, 5.72, 12.39], "O106": [1.0, 0.88, 10.61], "O107": [5.66, 6.77, 1.09], "C108": [0.23, 0.95, 6.13]}}, {"charge": "0", "unpaired_electrons": 0, "lowest_of_the_charges_tried_at_fermi_levels": "above 1.64 eV and below 4.79 eV", "formation_energy_in_r2scan_ev": 2.17, "bonds_of_the_added_C": "O at 1.27, O at 1.28, O at 1.29 Å", "unpaired_electrons_tried_in_either_method": [0], "starts": {"HSE06": 1, "r²SCAN": 16}, "largest_force_ev_per_angstrom": 0.041, "relaxed_positions_of_atoms_that_moved_over_0.15_angstrom": {"Ge2": [0.91, 11.74, 10.85], "Ge3": [9.91, 11.22, 5.5], "Ge4": [7.23, 11.98, 9.66], "Ge5": [5.83, 4.65, 8.35], "Ge6": [7.09, 0.04, 1.26], "Ge7": [3.17, 8.66, 7.74], "Ge8": [0.7, 7.19, 3.73], "Ge9": [10.25, 8.71, 7.79], "Ge12": [4.57, 4.19, 11.15], "Ge13": [0.24, 11.71, 3.14], "Ge14": [8.18, 3.49, 5.05], "Ge15": [1.52, 4.08, 12.18], "Ge16": [4.77, 7.41, 12.17], "Ge17": [2.59, 9.81, 2.98], "Ge19": [11.02, 3.45, 6.78], "Ge20": [9.59, 10.15, 10.54], "Ge21": [9.18, 7.94, 2.73], "Ge22": [6.57, 1.96, 7.21], "Ge23": [7.44, 10.46, 3.98], "Ge24": [10.98, 1.78, 0.68], "Ge25": [1.0, 6.57, 6.85], "Ge26": [7.38, 7.35, 8.1], "Ge28": [0.89, 6.41, 0.63], "Ge29": [9.87, 11.5, 0.3], "Ge31": [4.99, 8.63, 4.99], "Ge32": [7.18, 5.96, 1.42], "Ge33": [0.98, 2.38, 9.65], "Ge34": [9.1, 7.61, 12.4], "O36": [1.97, 11.44, 3.15], "O37": [0.76, 11.81, 9.1], "O38": [10.44, 7.21, 3.7], "O39": [9.03, 8.52, 10.95], "O40": [8.61, 10.94, 11.94], "O41": [9.76, 8.15, 1.11], "O42": [0.39, 2.25, 6.07], "O43": [2.2, 10.7, 11.42], "O44": [10.27, 1.11, 12.09], "O45": [3.85, 9.03, 9.29], "O47": [-0.15, 7.82, 7.14], "O48": [9.09, 7.5, 8.24], "O49": [3.18, 3.55, 12.0], "O51": [8.96, 3.08, 3.57], "O52": [0.85, 3.83, 10.59], "O53": [8.74, 9.48, 3.36], "O54": [7.84, 6.83, 2.77], "O55": [10.44, 12.84, 6.27], "O56": [5.8, 8.53, 11.31], "O58": [0.59, 4.91, 7.31], "O59": [-0.44, 2.55, 8.6], "O60": [11.04, 10.77, 1.41], "O61": [7.08, 1.62, 1.99], "O62": [10.77, 9.46, 9.25], "O63": [5.17, 5.1, 6.79], "O64": [7.11, 4.82, 4.72], "O65": [10.36, 6.39, 12.41], "O66": [4.86, 5.85, 11.43], "O67": [1.23, 12.67, 6.58], "O68": [9.6, 2.83, 0.91], "O69": [6.64, 8.83, 8.58], "O70": [6.72, 6.01, 9.01], "O71": [2.39, 7.09, 7.78], "O72": [5.16, 6.94, 4.52], "O73": [4.48, 8.6, 6.64], "O74": [8.76, -0.33, 1.03], "O75": [-0.05, 1.0, 2.55], "O76": [1.43, 6.51, 5.16], "O77": [6.48, 9.5, 5.04], "O78": [3.91, 9.58, 4.05], "O79": [2.04, 9.95, 7.28], "O81": [7.23, 2.16, 5.62], "O82": [7.65, 6.68, 12.61], "O83": [2.3, 2.3, 8.5], "O84": [0.7, 8.55, 12.86], "O85": [7.02, 3.37, 8.17], "O86": [9.47, 3.9, 6.19], "O88": [9.76, 9.96, 6.64], "O90": [8.65, 11.06, 9.33], "O92": [11.16, 11.04, 4.33], "O94": [1.26, 8.8, 3.43], "O95": [4.51, 4.14, 9.38], "O96": [3.22, 9.57, 1.38], "O97": [10.93, 11.12, 11.26], "O98": [3.19, 8.08, 12.05], "O99": [8.35, 11.65, 4.9], "O100": [1.09, 6.19, 2.36], "O105": [1.62, 5.77, 12.57], "O106": [1.17, 1.03, 10.74], "O107": [5.61, 6.69, 1.14], "C108": [0.24, 0.98, 6.15]}}, {"charge": "−1", "unpaired_electrons": 1, "carriers": "some trapped elsewhere in the film", "formation_energy_in_r2scan_ev": 6.18, "correction_included_in_hse06_ev": 0.3, "bonds_of_the_added_C": "O at 1.21, O at 1.32, O at 1.32 Å", "atoms_with_most_spin": [{"atom": "Ge35", "spin": 0.55, "from_the_added_atom_angstrom": 3.3, "bonds": "O at 1.77, O at 1.78, O at 1.79 Å"}, {"atom": "O79", "spin": 0.14, "from_the_added_atom_angstrom": 5.0, "bonds": "Ge at 1.73, Ge at 1.79 Å"}], "other_minima": [{"uncorrected_energy_over_this_in_hse06_ev": 0.6, "unpaired_electrons": 1, "carriers": "on or beside the defect"}], "unpaired_electrons_tried_in_either_method": [1], "starts": {"HSE06": 3, "r²SCAN": 19}, "largest_force_ev_per_angstrom": 0.031, "relaxed_positions_of_atoms_that_moved_over_0.15_angstrom": {"Ge2": [0.87, 11.76, 10.7], "Ge3": [9.94, 11.37, 5.54], "Ge6": [7.09, 0.01, 1.29], "Ge7": [3.25, 8.44, 7.93], "Ge8": [0.76, 7.23, 3.71], "Ge9": [10.41, 8.79, 7.74], "Ge13": [0.27, 11.76, 3.17], "Ge14": [8.06, 3.55, 5.09], "Ge15": [1.49, 4.09, 12.14], "Ge16": [4.84, 7.46, 12.26], "Ge17": [2.63, 9.88, 2.91], "Ge18": [5.79, 9.12, 9.82], "Ge19": [10.86, 3.57, 6.76], "Ge20": [9.59, 10.17, 10.55], "Ge21": [9.2, 7.94, 2.76], "Ge22": [6.48, 1.94, 7.24], "Ge23": [7.41, 10.46, 4.07], "Ge24": [10.97, 1.82, 0.7], "Ge25": [1.04, 6.59, 6.81], "Ge26": [7.67, 7.26, 8.11], "Ge28": [0.92, 6.45, 0.58], "Ge29": [9.89, 11.51, 0.33], "Ge31": [4.9, 8.76, 5.04], "Ge32": [7.2, 5.95, 1.46], "Ge33": [0.92, 2.41, 9.58], "Ge34": [9.11, 7.63, 12.42], "Ge35": [1.94, 11.32, 7.82], "O36": [2.0, 11.48, 3.23], "O37": [0.73, 11.93, 8.97], "O38": [10.51, 7.29, 3.7], "O39": [9.05, 8.52, 10.96], "O40": [8.64, 10.91, 11.99], "O41": [9.75, 8.18, 1.13], "O42": [0.1, 2.58, 5.86], "O43": [2.17, 10.72, 11.27], "O44": [10.23, 1.15, 12.12], "O45": [4.4, 8.25, 9.21], "O47": [0.14, 8.06, 7.08], "O48": [9.39, 7.4, 8.04], "O49": [3.16, 3.55, 12.01], "O52": [0.81, 3.84, 10.57], "O53": [8.65, 9.43, 3.4], "O54": [7.95, 6.72, 2.83], "O55": [10.34, 13.03, 6.16], "O56": [5.97, 8.49, 11.43], "O58": [0.37, 5.07, 7.34], "O59": [-0.5, 2.63, 8.55], "O60": [11.1, 10.82, 1.42], "O61": [7.08, 1.6, 2.01], "O62": [10.77, 9.49, 9.27], "O65": [10.38, 6.43, 12.42], "O66": [4.93, 5.82, 11.72], "O67": [1.13, 13.09, 6.28], "O69": [7.08, 8.77, 8.71], "O70": [7.02, 5.93, 9.05], "O71": [2.54, 6.86, 7.68], "O72": [5.06, 7.03, 4.74], "O73": [4.02, 9.07, 6.5], "O74": [8.76, -0.35, 1.06], "O75": [-0.03, 1.05, 2.56], "O76": [1.44, 6.46, 5.11], "O77": [6.42, 9.57, 5.18], "O78": [4.11, 9.52, 3.72], "O79": [2.11, 9.64, 8.42], "O80": [0.92, 2.87, 0.69], "O81": [7.12, 2.2, 5.64], "O82": [7.7, 6.64, 12.67], "O84": [0.73, 8.57, 12.76], "O85": [6.99, 3.28, 8.27], "O86": [9.25, 4.04, 6.29], "O88": [9.85, 10.07, 6.67], "O90": [8.65, 11.11, 9.37], "O92": [11.1, 11.04, 4.3], "O94": [1.36, 8.83, 3.47], "O95": [4.58, 4.31, 9.49], "O96": [3.09, 9.79, 1.25], "O97": [10.94, 11.15, 11.24], "O98": [3.29, 8.19, 12.07], "O99": [8.34, 11.66, 4.94], "O100": [1.15, 6.26, 2.31], "O105": [1.63, 5.79, 12.51], "O106": [1.09, 1.05, 10.66], "O107": [5.69, 6.81, 1.24], "C108": [0.14, 1.26, 5.93]}}, {"charge": "−2", "unpaired_electrons": 0, "carriers": "some trapped elsewhere in the film", "lowest_of_the_charges_tried_at_fermi_levels": "above 4.79 eV", "formation_energy_in_r2scan_ev": 9.82, "correction_included_in_hse06_ev": 1.15, "bonds_of_the_added_C": "O at 1.20, O at 1.33, O at 1.34 Å", "trapped_pairs": [{"what": "a pair of electrons", "mainly_on": [{"atom": "Ge35", "share": 0.51, "from_the_added_atom_angstrom": 3.5, "bonds": "O at 1.87, O at 1.88, O at 1.89 Å"}, {"atom": "O79", "share": 0.14, "from_the_added_atom_angstrom": 5.3, "bonds": "Ge at 1.70, Ge at 1.89 Å"}, {"atom": "O102", "share": 0.12, "from_the_added_atom_angstrom": 4.5, "bonds": "Ge at 1.70, Ge at 1.88 Å"}]}], "unpaired_electrons_tried_in_either_method": [0, 2], "starts": {"HSE06": 1, "r²SCAN": 30}, "largest_force_ev_per_angstrom": 0.017, "relaxed_positions_of_atoms_that_moved_over_0.15_angstrom": {"Ge1": [3.67, 1.25, 8.48], "Ge2": [0.89, 11.76, 10.7], "Ge3": [10.01, 11.41, 5.5], "Ge6": [7.12, -0.03, 1.29], "Ge7": [3.2, 8.43, 8.04], "Ge8": [0.79, 7.22, 3.73], "Ge9": [10.45, 8.83, 7.71], "Ge13": [0.28, 11.81, 3.14], "Ge14": [8.03, 3.53, 5.1], "Ge15": [1.47, 4.1, 12.09], "Ge17": [2.63, 9.89, 2.97], "Ge18": [5.78, 9.1, 9.84], "Ge19": [10.85, 3.56, 6.75], "Ge20": [9.6, 10.17, 10.54], "Ge21": [9.19, 7.91, 2.8], "Ge22": [6.44, 1.92, 7.24], "Ge23": [7.43, 10.47, 4.14], "Ge24": [10.92, 1.83, 0.62], "Ge25": [1.04, 6.59, 6.84], "Ge26": [7.7, 7.27, 8.1], "Ge28": [0.94, 6.45, 0.61], "Ge29": [9.92, 11.51, 0.27], "Ge31": [4.89, 8.79, 5.14], "Ge32": [7.2, 5.94, 1.47], "Ge33": [0.92, 2.36, 9.55], "Ge34": [9.1, 7.65, 12.46], "Ge35": [1.86, 11.27, 7.66], "O36": [2.0, 11.5, 3.18], "O37": [0.73, 11.93, 9.0], "O38": [10.52, 7.24, 3.69], "O39": [9.08, 8.51, 10.98], "O40": [8.63, 10.91, 11.97], "O41": [9.68, 8.23, 1.16], "O42": [0.12, 2.7, 5.78], "O43": [2.19, 10.78, 11.4], "O44": [10.15, 1.18, 12.03], "O45": [4.42, 8.17, 9.27], "O47": [0.15, 8.07, 7.04], "O48": [9.4, 7.44, 8.0], "O49": [3.15, 3.57, 12.01], "O50": [4.71, 2.04, 7.31], "O52": [0.82, 3.84, 10.5], "O53": [8.61, 9.35, 3.51], "O54": [7.98, 6.66, 2.85], "O55": [10.43, 13.09, 6.06], "O56": [5.98, 8.48, 11.46], "O58": [0.31, 5.09, 7.36], "O59": [-0.5, 2.61, 8.53], "O60": [11.17, 10.88, 1.34], "O61": [7.09, 1.56, 2.01], "O62": [10.77, 9.47, 9.27], "O65": [10.38, 6.45, 12.51], "O66": [4.94, 5.8, 11.8], "O67": [0.97, 13.32, 5.38], "O68": [9.54, 2.88, 0.95], "O69": [7.08, 8.75, 8.74], "O70": [7.07, 5.91, 9.03], "O71": [2.51, 6.84, 7.74], "O72": [5.07, 7.08, 4.75], "O73": [4.06, 9.01, 6.62], "O74": [8.79, -0.39, 1.04], "O75": [-0.08, 1.07, 2.47], "O76": [1.46, 6.44, 5.14], "O77": [6.41, 9.64, 5.26], "O78": [4.07, 9.61, 3.87], "O79": [2.1, 9.62, 8.55], "O80": [0.87, 2.9, 0.62], "O81": [7.07, 2.19, 5.64], "O82": [7.71, 6.63, 12.68], "O83": [2.3, 2.35, 8.49], "O84": [0.74, 8.58, 12.8], "O85": [6.96, 3.26, 8.26], "O86": [9.22, 4.0, 6.3], "O88": [9.89, 10.14, 6.66], "O89": [6.46, 11.22, 2.9], "O90": [8.65, 11.1, 9.36], "O92": [11.0, 10.97, 4.16], "O94": [1.36, 8.83, 3.51], "O95": [4.59, 4.37, 9.52], "O96": [3.17, 9.66, 1.34], "O97": [10.94, 11.16, 11.24], "O98": [3.29, 8.18, 12.08], "O99": [8.37, 11.68, 4.97], "O100": [1.21, 6.27, 2.33], "O102": [3.37, 12.06, 8.45], "O103": [5.8, 10.84, 9.95], "O105": [1.61, 5.8, 12.48], "O106": [1.08, 1.06, 10.7], "O107": [5.7, 6.83, 1.27], "C108": [0.13, 1.4, 5.53]}}]}